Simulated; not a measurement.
{"series": "Protons in whole cells of amorphous In–Ga–Zn oxides in which Zn is 1/4 of the cations", "what_changes": "how much of the rest is Ga, in place of In, and the rate of cooling where the members' names differ in it", "about": "These values are gathered from the members' own records, and the series may have further members that aren't given here. A pair of members is compared in the methods that have both. The methods disagree on it if two put it in opposite orders, each by more than any stated margin, and it's otherwise too close to tell if one is within that margin. Signs are counted likewise. A percentage is null where the mean size is within the margin. Agreement between methods doesn't show that they're right.", "quantities": [{"quantity": "the mean over cells of the level (+1/−1) between a cell's lowest forms, with H⁻ alone at −1, from the conduction edge, in eV", "methods_and_checks": ["Plane-wave PAW DFT, in periodic amorphous cells of about 72 metal atoms that a learned potential quenched and r²SCAN relaxed. r²SCAN found the structures, and the hybrids are single points there. DD-PBE0 has 1/ε∞ of exact exchange, and HISS is a double range-separated hybrid. \"HSE06, relaxed\" is no single point, but has each structure converged again in HSE06. The hybrids ran only at each cell's weightiest sites and saddles, of which there are mostly 10 to 25. The film wasn't annealed about the proton. At −1, H may be H⁻ on metal, or a hydroxyl beside two electrons that metals trap, which in In–Ga–Zn oxides is usually the lower. The methods share their cells, so they can agree on a difference that is only the cells' scatter, and the margin is only about one standard error of a difference. A formation energy has the Fermi level at the same method's conduction edge, with the atoms at rest, counts O from ½O₂ and H from ½H₂, and has Kumagai and Oba's correction for a charge's images, as the mean over the cell's converged structures at that charge. The level is the Fermi level at which the lowest forms that were found at the two charges tie, wherever they lie in the cell. It's counted from that edge, so one in the gap is negative. We found no measured thermodynamic level or formation energy of this defect in an amorphous film, so those and their trends with composition are unchecked. r²SCAN and HSE06 make H a shallow donor in crystalline ZnO, In₂O₃ and β-Ga₂O₃, as H or muonium is observed to be, while DD-PBE0 and HISS put its (+1/−1) level 0.3 eV under β-Ga₂O₃'s conduction edge. In dense amorphous InGaZnO₄ each method makes the lowest H⁺ stabler than the lowest H⁻ up to the conduction edge, in all eight cells, and in HSE06 no neutral atom was stable at any of 58 sites, as measured carriers and muons imply. A hydroxyl beside two trapped electrons, which was searched after that check, is stabler than the cell's lowest H⁺ at the edge in one of them in DD-PBE0 and HISS, and in none in r²SCAN or HSE06. With no bar set, H⁻'s filled level there (at the 50 or so sites where it stood out from the valence band) was on average 27% shallower in HSE06 than a measured state that grows with H but may be OH's, and 3 to 6% deeper in HISS and DD-PBE0. Five of hydrogen's harmonic wavenumbers in crystalline ZnO and In₂O₃ were 5.3% from measured ones in r²SCAN (root mean square, with the stretches' anharmonicity taken out), which just misses our bar of 5%. HSE06's gap of amorphous InGaZnO₄ is 21% under measured ones, and DD-PBE0's and HISS's are 8 to 9% over."], "members": [{"member": "In:Ga:Zn = 2:1:1, cooled at 10 K/ps", "note": "8 cells have it, and the standard error is about 0.04.", "r²SCAN": 1.15, "HSE06": 1.01, "DD-PBE0": 0.65, "HISS": 0.66, "HSE06, relaxed": 0.96}, {"member": "In:Ga:Zn = 1:2:1, cooled at 10 K/ps", "note": "8 cells have it, and the standard error is about 0.07.", "r²SCAN": 0.82, "HSE06": 0.65, "DD-PBE0": 0.21, "HISS": 0.3, "HSE06, relaxed": 0.61}], "agreement": {"margin": 0.11, "all methods": {"on_each_member's_sign": {"agree": 2, "disagree": 0}, "on_each_pair's_order": {"agree": 1, "disagree": 0}}, "HSE06 against r²SCAN": {"on_each_member's_sign": {"agree": 2, "disagree": 0}, "on_each_pair's_order": {"agree": 1, "disagree": 0}, "mean_difference": -0.155, "mean_absolute_difference_as_percent_of_the_mean_size": 15.7, "mean_absolute_difference_in_changes_between_members_as_percent_of_their_mean_size": 9.1}, "DD-PBE0 against r²SCAN": {"on_each_member's_sign": {"agree": 2, "disagree": 0}, "on_each_pair's_order": {"agree": 1, "disagree": 0}, "mean_difference": -0.555, "mean_absolute_difference_as_percent_of_the_mean_size": 56.3, "mean_absolute_difference_in_changes_between_members_as_percent_of_their_mean_size": 33.3}, "HISS against r²SCAN": {"on_each_member's_sign": {"agree": 2, "disagree": 0}, "on_each_pair's_order": {"agree": 1, "disagree": 0}, "mean_difference": -0.505, "mean_absolute_difference_as_percent_of_the_mean_size": 51.3, "mean_absolute_difference_in_changes_between_members_as_percent_of_their_mean_size": 9.1}, "HSE06, relaxed against r²SCAN": {"on_each_member's_sign": {"agree": 2, "disagree": 0}, "on_each_pair's_order": {"agree": 1, "disagree": 0}, "mean_difference": -0.2, "mean_absolute_difference_as_percent_of_the_mean_size": 20.3, "mean_absolute_difference_in_changes_between_members_as_percent_of_their_mean_size": 6.1}}}, {"quantity": "the mean over cells of the level (+1/−1) between a cell's lowest forms, with the lower of H⁻ and a hydroxyl beside two trapped electrons, from the conduction edge, in eV", "methods_and_checks": ["Plane-wave PAW DFT, in periodic amorphous cells of about 72 metal atoms that a learned potential quenched and r²SCAN relaxed. r²SCAN found the structures, and the hybrids are single points there. DD-PBE0 has 1/ε∞ of exact exchange, and HISS is a double range-separated hybrid. \"HSE06, relaxed\" is no single point, but has each structure converged again in HSE06. The hybrids ran only at each cell's weightiest sites and saddles, of which there are mostly 10 to 25. The film wasn't annealed about the proton. At −1, H may be H⁻ on metal, or a hydroxyl beside two electrons that metals trap, which in In–Ga–Zn oxides is usually the lower. The methods share their cells, so they can agree on a difference that is only the cells' scatter, and the margin is only about one standard error of a difference. A formation energy has the Fermi level at the same method's conduction edge, with the atoms at rest, counts O from ½O₂ and H from ½H₂, and has Kumagai and Oba's correction for a charge's images, as the mean over the cell's converged structures at that charge. The level is the Fermi level at which the lowest forms that were found at the two charges tie, wherever they lie in the cell. It's counted from that edge, so one in the gap is negative. At −1, H was also searched throughout the cell as a hydroxyl beside two electrons that metals trap, mostly by drawing two metals together as the O between them made way. That search was at (¼, ¼, ¼), and passed over any form whose undoing left the glass itself lower. Each such form has its own correction for images. It had no hops, so how fast it arises is unknown. We found no measured thermodynamic level or formation energy of this defect in an amorphous film, so those and their trends with composition are unchecked. r²SCAN and HSE06 make H a shallow donor in crystalline ZnO, In₂O₃ and β-Ga₂O₃, as H or muonium is observed to be, while DD-PBE0 and HISS put its (+1/−1) level 0.3 eV under β-Ga₂O₃'s conduction edge. In dense amorphous InGaZnO₄ each method makes the lowest H⁺ stabler than the lowest H⁻ up to the conduction edge, in all eight cells, and in HSE06 no neutral atom was stable at any of 58 sites, as measured carriers and muons imply. A hydroxyl beside two trapped electrons, which was searched after that check, is stabler than the cell's lowest H⁺ at the edge in one of them in DD-PBE0 and HISS, and in none in r²SCAN or HSE06. With no bar set, H⁻'s filled level there (at the 50 or so sites where it stood out from the valence band) was on average 27% shallower in HSE06 than a measured state that grows with H but may be OH's, and 3 to 6% deeper in HISS and DD-PBE0. Five of hydrogen's harmonic wavenumbers in crystalline ZnO and In₂O₃ were 5.3% from measured ones in r²SCAN (root mean square, with the stretches' anharmonicity taken out), which just misses our bar of 5%. HSE06's gap of amorphous InGaZnO₄ is 21% under measured ones, and DD-PBE0's and HISS's are 8 to 9% over."], "members": [{"member": "In:Ga:Zn = 2:1:1, cooled at 10 K/ps", "note": "8 cells have it, and the standard error is about 0.07. In 3 of those cells it rests on a trap that is shallow in r²SCAN, and half or more of such forms ionised in a larger cell.", "r²SCAN": 0.86, "HSE06": 0.68, "DD-PBE0": 0.32, "HISS": 0.42, "HSE06, relaxed": 0.63}, {"member": "In:Ga:Zn = 1:2:1, cooled at 10 K/ps", "note": "8 cells have it, and the standard error is about 0.08.", "r²SCAN": 0.64, "HSE06": 0.43, "DD-PBE0": 0.0, "HISS": 0.15, "HSE06, relaxed": 0.39}], "agreement": {"margin": 0.11, "all methods": {"on_each_member's_sign": {"agree": 1, "disagree": 0, "too_close_to_tell": 1}, "on_each_pair's_order": {"agree": 1, "disagree": 0}}, "HSE06 against r²SCAN": {"on_each_member's_sign": {"agree": 2, "disagree": 0}, "on_each_pair's_order": {"agree": 1, "disagree": 0}, "mean_difference": -0.195, "mean_absolute_difference_as_percent_of_the_mean_size": 26.0, "mean_absolute_difference_in_changes_between_members_as_percent_of_their_mean_size": 13.6}, "DD-PBE0 against r²SCAN": {"on_each_member's_sign": {"agree": 1, "disagree": 0, "too_close_to_tell": 1}, "on_each_pair's_order": {"agree": 1, "disagree": 0}, "mean_difference": -0.59, "mean_absolute_difference_as_percent_of_the_mean_size": 78.7, "mean_absolute_difference_in_changes_between_members_as_percent_of_their_mean_size": 45.5}, "HISS against r²SCAN": {"on_each_member's_sign": {"agree": 2, "disagree": 0}, "on_each_pair's_order": {"agree": 1, "disagree": 0}, "mean_difference": -0.465, "mean_absolute_difference_as_percent_of_the_mean_size": 62.0, "mean_absolute_difference_in_changes_between_members_as_percent_of_their_mean_size": 22.7}, "HSE06, relaxed against r²SCAN": {"on_each_member's_sign": {"agree": 2, "disagree": 0}, "on_each_pair's_order": {"agree": 1, "disagree": 0}, "mean_difference": -0.24, "mean_absolute_difference_as_percent_of_the_mean_size": 32.0, "mean_absolute_difference_in_changes_between_members_as_percent_of_their_mean_size": 9.1}}}, {"quantity": "the mean over cells of a cell's lowest formation energy at charge +1, with the Fermi level at the conduction edge, in eV", "methods_and_checks": ["Plane-wave PAW DFT, in periodic amorphous cells of about 72 metal atoms that a learned potential quenched and r²SCAN relaxed. r²SCAN found the structures, and the hybrids are single points there. DD-PBE0 has 1/ε∞ of exact exchange, and HISS is a double range-separated hybrid. \"HSE06, relaxed\" is no single point, but has each structure converged again in HSE06. The hybrids ran only at each cell's weightiest sites and saddles, of which there are mostly 10 to 25. The film wasn't annealed about the proton. At −1, H may be H⁻ on metal, or a hydroxyl beside two electrons that metals trap, which in In–Ga–Zn oxides is usually the lower. The methods share their cells, so they can agree on a difference that is only the cells' scatter, and the margin is only about one standard error of a difference. A formation energy has the Fermi level at the same method's conduction edge, with the atoms at rest, counts O from ½O₂ and H from ½H₂, and has Kumagai and Oba's correction for a charge's images, as the mean over the cell's converged structures at that charge. The level is the Fermi level at which the lowest forms that were found at the two charges tie, wherever they lie in the cell. It's counted from that edge, so one in the gap is negative. We found no measured thermodynamic level or formation energy of this defect in an amorphous film, so those and their trends with composition are unchecked. r²SCAN and HSE06 make H a shallow donor in crystalline ZnO, In₂O₃ and β-Ga₂O₃, as H or muonium is observed to be, while DD-PBE0 and HISS put its (+1/−1) level 0.3 eV under β-Ga₂O₃'s conduction edge. In dense amorphous InGaZnO₄ each method makes the lowest H⁺ stabler than the lowest H⁻ up to the conduction edge, in all eight cells, and in HSE06 no neutral atom was stable at any of 58 sites, as measured carriers and muons imply. A hydroxyl beside two trapped electrons, which was searched after that check, is stabler than the cell's lowest H⁺ at the edge in one of them in DD-PBE0 and HISS, and in none in r²SCAN or HSE06. With no bar set, H⁻'s filled level there (at the 50 or so sites where it stood out from the valence band) was on average 27% shallower in HSE06 than a measured state that grows with H but may be OH's, and 3 to 6% deeper in HISS and DD-PBE0. Five of hydrogen's harmonic wavenumbers in crystalline ZnO and In₂O₃ were 5.3% from measured ones in r²SCAN (root mean square, with the stretches' anharmonicity taken out), which just misses our bar of 5%. HSE06's gap of amorphous InGaZnO₄ is 21% under measured ones, and DD-PBE0's and HISS's are 8 to 9% over."], "members": [{"member": "In:Ga:Zn = 2:1:1, cooled at 10 K/ps", "note": "8 cells have it, and the standard error is about 0.05.", "r²SCAN": -1.39, "HSE06": -1.25, "DD-PBE0": -0.89, "HISS": -0.95, "HSE06, relaxed": -1.2}, {"member": "In:Ga:Zn = 1:2:1, cooled at 10 K/ps", "note": "8 cells have it, and the standard error is about 0.07.", "r²SCAN": -1.08, "HSE06": -0.89, "DD-PBE0": -0.47, "HISS": -0.6, "HSE06, relaxed": -0.85}], "agreement": {"margin": 0.09, "all methods": {"on_each_member's_sign": {"agree": 2, "disagree": 0}, "on_each_pair's_order": {"agree": 1, "disagree": 0}}, "HSE06 against r²SCAN": {"on_each_member's_sign": {"agree": 2, "disagree": 0}, "on_each_pair's_order": {"agree": 1, "disagree": 0}, "mean_difference": 0.165, "mean_absolute_difference_as_percent_of_the_mean_size": 13.4, "mean_absolute_difference_in_changes_between_members_as_percent_of_their_mean_size": 16.1}, "DD-PBE0 against r²SCAN": {"on_each_member's_sign": {"agree": 2, "disagree": 0}, "on_each_pair's_order": {"agree": 1, "disagree": 0}, "mean_difference": 0.555, "mean_absolute_difference_as_percent_of_the_mean_size": 44.9, "mean_absolute_difference_in_changes_between_members_as_percent_of_their_mean_size": 35.5}, "HISS against r²SCAN": {"on_each_member's_sign": {"agree": 2, "disagree": 0}, "on_each_pair's_order": {"agree": 1, "disagree": 0}, "mean_difference": 0.46, "mean_absolute_difference_as_percent_of_the_mean_size": 37.2, "mean_absolute_difference_in_changes_between_members_as_percent_of_their_mean_size": 12.9}, "HSE06, relaxed against r²SCAN": {"on_each_member's_sign": {"agree": 2, "disagree": 0}, "on_each_pair's_order": {"agree": 1, "disagree": 0}, "mean_difference": 0.21, "mean_absolute_difference_as_percent_of_the_mean_size": 17.0, "mean_absolute_difference_in_changes_between_members_as_percent_of_their_mean_size": 12.9}}}, {"quantity": "the mean over cells of a cell's lowest formation energy at charge −1 as H⁻, with the Fermi level at the conduction edge, in eV", "methods_and_checks": ["Plane-wave PAW DFT, in periodic amorphous cells of about 72 metal atoms that a learned potential quenched and r²SCAN relaxed. r²SCAN found the structures, and the hybrids are single points there. DD-PBE0 has 1/ε∞ of exact exchange, and HISS is a double range-separated hybrid. \"HSE06, relaxed\" is no single point, but has each structure converged again in HSE06. The hybrids ran only at each cell's weightiest sites and saddles, of which there are mostly 10 to 25. The film wasn't annealed about the proton. At −1, H may be H⁻ on metal, or a hydroxyl beside two electrons that metals trap, which in In–Ga–Zn oxides is usually the lower. The methods share their cells, so they can agree on a difference that is only the cells' scatter, and the margin is only about one standard error of a difference. A formation energy has the Fermi level at the same method's conduction edge, with the atoms at rest, counts O from ½O₂ and H from ½H₂, and has Kumagai and Oba's correction for a charge's images, as the mean over the cell's converged structures at that charge. The level is the Fermi level at which the lowest forms that were found at the two charges tie, wherever they lie in the cell. It's counted from that edge, so one in the gap is negative. We found no measured thermodynamic level or formation energy of this defect in an amorphous film, so those and their trends with composition are unchecked. r²SCAN and HSE06 make H a shallow donor in crystalline ZnO, In₂O₃ and β-Ga₂O₃, as H or muonium is observed to be, while DD-PBE0 and HISS put its (+1/−1) level 0.3 eV under β-Ga₂O₃'s conduction edge. In dense amorphous InGaZnO₄ each method makes the lowest H⁺ stabler than the lowest H⁻ up to the conduction edge, in all eight cells, and in HSE06 no neutral atom was stable at any of 58 sites, as measured carriers and muons imply. A hydroxyl beside two trapped electrons, which was searched after that check, is stabler than the cell's lowest H⁺ at the edge in one of them in DD-PBE0 and HISS, and in none in r²SCAN or HSE06. With no bar set, H⁻'s filled level there (at the 50 or so sites where it stood out from the valence band) was on average 27% shallower in HSE06 than a measured state that grows with H but may be OH's, and 3 to 6% deeper in HISS and DD-PBE0. Five of hydrogen's harmonic wavenumbers in crystalline ZnO and In₂O₃ were 5.3% from measured ones in r²SCAN (root mean square, with the stretches' anharmonicity taken out), which just misses our bar of 5%. HSE06's gap of amorphous InGaZnO₄ is 21% under measured ones, and DD-PBE0's and HISS's are 8 to 9% over."], "members": [{"member": "In:Ga:Zn = 2:1:1, cooled at 10 K/ps", "note": "8 cells have it, and the standard error is about 0.06.", "r²SCAN": 0.91, "HSE06": 0.78, "DD-PBE0": 0.4, "HISS": 0.37, "HSE06, relaxed": 0.72}, {"member": "In:Ga:Zn = 1:2:1, cooled at 10 K/ps", "note": "8 cells have it, and the standard error is about 0.12.", "r²SCAN": 0.57, "HSE06": 0.41, "DD-PBE0": -0.05, "HISS": 0.0, "HSE06, relaxed": 0.37}], "agreement": {"margin": 0.17, "all methods": {"on_each_member's_sign": {"agree": 1, "disagree": 0, "too_close_to_tell": 1}, "on_each_pair's_order": {"agree": 1, "disagree": 0}}, "HSE06 against r²SCAN": {"on_each_member's_sign": {"agree": 2, "disagree": 0}, "on_each_pair's_order": {"agree": 1, "disagree": 0}, "mean_difference": -0.145, "mean_absolute_difference_as_percent_of_the_mean_size": 19.6, "mean_absolute_difference_in_changes_between_members_as_percent_of_their_mean_size": 8.8}, "DD-PBE0 against r²SCAN": {"on_each_member's_sign": {"agree": 1, "disagree": 0, "too_close_to_tell": 1}, "on_each_pair's_order": {"agree": 1, "disagree": 0}, "mean_difference": -0.565, "mean_absolute_difference_as_percent_of_the_mean_size": 76.4, "mean_absolute_difference_in_changes_between_members_as_percent_of_their_mean_size": 32.4}, "HISS against r²SCAN": {"on_each_member's_sign": {"agree": 1, "disagree": 0, "too_close_to_tell": 1}, "on_each_pair's_order": {"agree": 1, "disagree": 0}, "mean_difference": -0.555, "mean_absolute_difference_as_percent_of_the_mean_size": 75.0, "mean_absolute_difference_in_changes_between_members_as_percent_of_their_mean_size": 8.8}, "HSE06, relaxed against r²SCAN": {"on_each_member's_sign": {"agree": 2, "disagree": 0}, "on_each_pair's_order": {"agree": 1, "disagree": 0}, "mean_difference": -0.195, "mean_absolute_difference_as_percent_of_the_mean_size": 26.4, "mean_absolute_difference_in_changes_between_members_as_percent_of_their_mean_size": 2.9}}}, {"quantity": "the mean over cells of the long-range barrier at charge +1, in eV", "methods_and_checks": ["Plane-wave PAW DFT, in periodic amorphous cells of about 72 metal atoms that a learned potential quenched and r²SCAN relaxed. r²SCAN found the structures, and the hybrids are single points there. DD-PBE0 has 1/ε∞ of exact exchange, and HISS is a double range-separated hybrid. \"HSE06, relaxed\" is no single point, but has each structure converged again in HSE06. The hybrids ran only at each cell's weightiest sites and saddles, of which there are mostly 10 to 25. The film wasn't annealed about the proton. At −1, H may be H⁻ on metal, or a hydroxyl beside two electrons that metals trap, which in In–Ga–Zn oxides is usually the lower. The methods share their cells, so they can agree on a difference that is only the cells' scatter, and the margin is only about one standard error of a difference. D is the diffusivity of one defect of charge +1 on a cell's network of hops, and the barrier is that of the lowest way across it. D at the edge is for the Fermi level at the conduction edge, if the proton freely becomes the cell's lowest hydride or, where that was searched, its lowest hydroxyl beside two trapped electrons, which are assumed not to move. It counts H's own three modes in each. A hydride can in fact hop, which may raise it by several decades where the (+1/−1) level is in the gap, while a lower form at −1 would lower it. For H⁺ in crystalline In₂O₃, HSE06's diffusivity at 450 °C was 6 times the measured one, within our bar of 30 times, but its activation energy was 44% (0.21 eV) too high, which misses our bar of 25%. In amorphous InGaZnO₄, HSE06's diffusivity (a geometric mean of eight cells) was off from four measured ones by a factor of 12 (from the logarithms' root mean square), within the bar of 30, being about 12 times too low at 100 °C and 19 times too high at 400. Its activation energy was 54% (0.44 eV) over the slope through those four, which misses the bar of 25%, and the other methods' were 46 to 68% over. The search was widened after the first comparison, in which HSE06 had a factor of 14 and 61%. The four are from one study, by way of a later paper's figure, of films rich in H whose ratio we took to be 1:1:1, and don't lie on one line: deuterium's slope up to 200 °C is 0.89 eV, and H's from 300 °C is 1.29. In crystalline ZnO, where we set no bar as measured slopes disagree, HSE06's diffusivity at 300 °C was about 85 times two measured ones, which traps may lower. Models of films' anneals and transistors' drift that were built on like calculations have missed their tests against measurements."], "members": [{"member": "In:Ga:Zn = 2:1:1, cooled at 10 K/ps", "note": "8 cells have it, and the standard error is about 0.06.", "r²SCAN": 1.28, "HSE06": 1.32, "DD-PBE0": 1.34, "HISS": 1.44, "HSE06, relaxed": 1.33}, {"member": "In:Ga:Zn = 1:2:1, cooled at 10 K/ps", "note": "8 cells have it, and the standard error is about 0.06.", "r²SCAN": 1.3, "HSE06": 1.3, "DD-PBE0": 1.33, "HISS": 1.41, "HSE06, relaxed": 1.3}], "agreement": {"margin": 0.09, "all methods": {"on_each_member's_sign": {"agree": 2, "disagree": 0}, "on_each_pair's_order": {"agree": 0, "disagree": 0, "too_close_to_tell": 1}}, "HSE06 against r²SCAN": {"on_each_member's_sign": {"agree": 2, "disagree": 0}, "on_each_pair's_order": {"agree": 0, "disagree": 0, "too_close_to_tell": 1}, "mean_difference": 0.02, "mean_absolute_difference_as_percent_of_the_mean_size": 1.6, "mean_absolute_difference_in_changes_between_members_as_percent_of_their_mean_size": null}, "DD-PBE0 against r²SCAN": {"on_each_member's_sign": {"agree": 2, "disagree": 0}, "on_each_pair's_order": {"agree": 0, "disagree": 0, "too_close_to_tell": 1}, "mean_difference": 0.045, "mean_absolute_difference_as_percent_of_the_mean_size": 3.5, "mean_absolute_difference_in_changes_between_members_as_percent_of_their_mean_size": null}, "HISS against r²SCAN": {"on_each_member's_sign": {"agree": 2, "disagree": 0}, "on_each_pair's_order": {"agree": 0, "disagree": 0, "too_close_to_tell": 1}, "mean_difference": 0.135, "mean_absolute_difference_as_percent_of_the_mean_size": 10.5, "mean_absolute_difference_in_changes_between_members_as_percent_of_their_mean_size": null}, "HSE06, relaxed against r²SCAN": {"on_each_member's_sign": {"agree": 2, "disagree": 0}, "on_each_pair's_order": {"agree": 0, "disagree": 0, "too_close_to_tell": 1}, "mean_difference": 0.025, "mean_absolute_difference_as_percent_of_the_mean_size": 1.9, "mean_absolute_difference_in_changes_between_members_as_percent_of_their_mean_size": null}}}, {"quantity": "the mean over cells of the formation energy at charge +1 at the top of the lowest way of hops across a cell, with the Fermi level at the conduction edge, in eV", "methods_and_checks": ["Plane-wave PAW DFT, in periodic amorphous cells of about 72 metal atoms that a learned potential quenched and r²SCAN relaxed. r²SCAN found the structures, and the hybrids are single points there. DD-PBE0 has 1/ε∞ of exact exchange, and HISS is a double range-separated hybrid. \"HSE06, relaxed\" is no single point, but has each structure converged again in HSE06. The hybrids ran only at each cell's weightiest sites and saddles, of which there are mostly 10 to 25. The film wasn't annealed about the proton. At −1, H may be H⁻ on metal, or a hydroxyl beside two electrons that metals trap, which in In–Ga–Zn oxides is usually the lower. The methods share their cells, so they can agree on a difference that is only the cells' scatter, and the margin is only about one standard error of a difference. A formation energy has the Fermi level at the same method's conduction edge, with the atoms at rest, counts O from ½O₂ and H from ½H₂, and has Kumagai and Oba's correction for a charge's images, as the mean over the cell's converged structures at that charge. The level is the Fermi level at which the lowest forms that were found at the two charges tie, wherever they lie in the cell. It's counted from that edge, so one in the gap is negative. For H⁺ in crystalline In₂O₃, HSE06's diffusivity at 450 °C was 6 times the measured one, within our bar of 30 times, but its activation energy was 44% (0.21 eV) too high, which misses our bar of 25%. In amorphous InGaZnO₄, HSE06's diffusivity (a geometric mean of eight cells) was off from four measured ones by a factor of 12 (from the logarithms' root mean square), within the bar of 30, being about 12 times too low at 100 °C and 19 times too high at 400. Its activation energy was 54% (0.44 eV) over the slope through those four, which misses the bar of 25%, and the other methods' were 46 to 68% over. The search was widened after the first comparison, in which HSE06 had a factor of 14 and 61%. The four are from one study, by way of a later paper's figure, of films rich in H whose ratio we took to be 1:1:1, and don't lie on one line: deuterium's slope up to 200 °C is 0.89 eV, and H's from 300 °C is 1.29. In crystalline ZnO, where we set no bar as measured slopes disagree, HSE06's diffusivity at 300 °C was about 85 times two measured ones, which traps may lower. Models of films' anneals and transistors' drift that were built on like calculations have missed their tests against measurements."], "members": [{"member": "In:Ga:Zn = 2:1:1, cooled at 10 K/ps", "note": "8 cells have it, and the standard error is about 0.03.", "r²SCAN": -0.12, "HSE06": 0.08, "DD-PBE0": 0.44, "HISS": 0.48, "HSE06, relaxed": 0.13}, {"member": "In:Ga:Zn = 1:2:1, cooled at 10 K/ps", "note": "8 cells have it, and the standard error is about 0.05.", "r²SCAN": 0.22, "HSE06": 0.41, "DD-PBE0": 0.86, "HISS": 0.81, "HSE06, relaxed": 0.45}], "agreement": {"margin": 0.08, "all methods": {"on_each_member's_sign": {"agree": 1, "disagree": 1}, "on_each_pair's_order": {"agree": 1, "disagree": 0}}, "HSE06 against r²SCAN": {"on_each_member's_sign": {"agree": 1, "disagree": 0, "too_close_to_tell": 1}, "on_each_pair's_order": {"agree": 1, "disagree": 0}, "mean_difference": 0.195, "mean_absolute_difference_as_percent_of_the_mean_size": 114.7, "mean_absolute_difference_in_changes_between_members_as_percent_of_their_mean_size": 2.9}, "DD-PBE0 against r²SCAN": {"on_each_member's_sign": {"agree": 1, "disagree": 1}, "on_each_pair's_order": {"agree": 1, "disagree": 0}, "mean_difference": 0.6, "mean_absolute_difference_as_percent_of_the_mean_size": 352.9, "mean_absolute_difference_in_changes_between_members_as_percent_of_their_mean_size": 23.5}, "HISS against r²SCAN": {"on_each_member's_sign": {"agree": 1, "disagree": 1}, "on_each_pair's_order": {"agree": 1, "disagree": 0}, "mean_difference": 0.595, "mean_absolute_difference_as_percent_of_the_mean_size": 350.0, "mean_absolute_difference_in_changes_between_members_as_percent_of_their_mean_size": 2.9}, "HSE06, relaxed against r²SCAN": {"on_each_member's_sign": {"agree": 1, "disagree": 1}, "on_each_pair's_order": {"agree": 1, "disagree": 0}, "mean_difference": 0.24, "mean_absolute_difference_as_percent_of_the_mean_size": 141.2, "mean_absolute_difference_in_changes_between_members_as_percent_of_their_mean_size": 5.9}}}, {"quantity": "the mean over cells of log10 of D, in cm²/s, at 300 °C", "methods_and_checks": ["Plane-wave PAW DFT, in periodic amorphous cells of about 72 metal atoms that a learned potential quenched and r²SCAN relaxed. r²SCAN found the structures, and the hybrids are single points there. DD-PBE0 has 1/ε∞ of exact exchange, and HISS is a double range-separated hybrid. \"HSE06, relaxed\" is no single point, but has each structure converged again in HSE06. The hybrids ran only at each cell's weightiest sites and saddles, of which there are mostly 10 to 25. The film wasn't annealed about the proton. At −1, H may be H⁻ on metal, or a hydroxyl beside two electrons that metals trap, which in In–Ga–Zn oxides is usually the lower. The methods share their cells, so they can agree on a difference that is only the cells' scatter, and the margin is only about one standard error of a difference. D is the diffusivity of one defect of charge +1 on a cell's network of hops, and the barrier is that of the lowest way across it. D at the edge is for the Fermi level at the conduction edge, if the proton freely becomes the cell's lowest hydride or, where that was searched, its lowest hydroxyl beside two trapped electrons, which are assumed not to move. It counts H's own three modes in each. A hydride can in fact hop, which may raise it by several decades where the (+1/−1) level is in the gap, while a lower form at −1 would lower it. For H⁺ in crystalline In₂O₃, HSE06's diffusivity at 450 °C was 6 times the measured one, within our bar of 30 times, but its activation energy was 44% (0.21 eV) too high, which misses our bar of 25%. In amorphous InGaZnO₄, HSE06's diffusivity (a geometric mean of eight cells) was off from four measured ones by a factor of 12 (from the logarithms' root mean square), within the bar of 30, being about 12 times too low at 100 °C and 19 times too high at 400. Its activation energy was 54% (0.44 eV) over the slope through those four, which misses the bar of 25%, and the other methods' were 46 to 68% over. The search was widened after the first comparison, in which HSE06 had a factor of 14 and 61%. The four are from one study, by way of a later paper's figure, of films rich in H whose ratio we took to be 1:1:1, and don't lie on one line: deuterium's slope up to 200 °C is 0.89 eV, and H's from 300 °C is 1.29. In crystalline ZnO, where we set no bar as measured slopes disagree, HSE06's diffusivity at 300 °C was about 85 times two measured ones, which traps may lower. Models of films' anneals and transistors' drift that were built on like calculations have missed their tests against measurements."], "members": [{"member": "In:Ga:Zn = 2:1:1, cooled at 10 K/ps", "note": "8 cells have it, and the standard error is about 0.6.", "r²SCAN": -12.2, "HSE06": -12.3, "DD-PBE0": -12.4, "HISS": -13.1, "HSE06, relaxed": -12.4}, {"member": "In:Ga:Zn = 1:2:1, cooled at 10 K/ps", "note": "8 cells have it, and the standard error is about 0.5.", "r²SCAN": -12.3, "HSE06": -12.3, "DD-PBE0": -12.4, "HISS": -12.9, "HSE06, relaxed": -12.3}], "agreement": {"margin": 0.83, "all methods": {"on_each_member's_sign": {"agree": 2, "disagree": 0}, "on_each_pair's_order": {"agree": 0, "disagree": 0, "too_close_to_tell": 1}}, "HSE06 against r²SCAN": {"on_each_member's_sign": {"agree": 2, "disagree": 0}, "on_each_pair's_order": {"agree": 0, "disagree": 0, "too_close_to_tell": 1}, "mean_difference": -0.05, "mean_absolute_difference_as_percent_of_the_mean_size": 0.4, "mean_absolute_difference_in_changes_between_members_as_percent_of_their_mean_size": null}, "DD-PBE0 against r²SCAN": {"on_each_member's_sign": {"agree": 2, "disagree": 0}, "on_each_pair's_order": {"agree": 0, "disagree": 0, "too_close_to_tell": 1}, "mean_difference": -0.15, "mean_absolute_difference_as_percent_of_the_mean_size": 1.2, "mean_absolute_difference_in_changes_between_members_as_percent_of_their_mean_size": null}, "HISS against r²SCAN": {"on_each_member's_sign": {"agree": 2, "disagree": 0}, "on_each_pair's_order": {"agree": 0, "disagree": 0, "too_close_to_tell": 1}, "mean_difference": -0.75, "mean_absolute_difference_as_percent_of_the_mean_size": 6.1, "mean_absolute_difference_in_changes_between_members_as_percent_of_their_mean_size": null}, "HSE06, relaxed against r²SCAN": {"on_each_member's_sign": {"agree": 2, "disagree": 0}, "on_each_pair's_order": {"agree": 0, "disagree": 0, "too_close_to_tell": 1}, "mean_difference": -0.1, "mean_absolute_difference_as_percent_of_the_mean_size": 0.8, "mean_absolute_difference_in_changes_between_members_as_percent_of_their_mean_size": null}}}, {"quantity": "the mean over cells of log10 of D at the edge, in cm²/s, at 300 °C", "methods_and_checks": ["Plane-wave PAW DFT, in periodic amorphous cells of about 72 metal atoms that a learned potential quenched and r²SCAN relaxed. r²SCAN found the structures, and the hybrids are single points there. DD-PBE0 has 1/ε∞ of exact exchange, and HISS is a double range-separated hybrid. \"HSE06, relaxed\" is no single point, but has each structure converged again in HSE06. The hybrids ran only at each cell's weightiest sites and saddles, of which there are mostly 10 to 25. The film wasn't annealed about the proton. At −1, H may be H⁻ on metal, or a hydroxyl beside two electrons that metals trap, which in In–Ga–Zn oxides is usually the lower. The methods share their cells, so they can agree on a difference that is only the cells' scatter, and the margin is only about one standard error of a difference. D is the diffusivity of one defect of charge +1 on a cell's network of hops, and the barrier is that of the lowest way across it. D at the edge is for the Fermi level at the conduction edge, if the proton freely becomes the cell's lowest hydride or, where that was searched, its lowest hydroxyl beside two trapped electrons, which are assumed not to move. It counts H's own three modes in each. A hydride can in fact hop, which may raise it by several decades where the (+1/−1) level is in the gap, while a lower form at −1 would lower it. For H⁺ in crystalline In₂O₃, HSE06's diffusivity at 450 °C was 6 times the measured one, within our bar of 30 times, but its activation energy was 44% (0.21 eV) too high, which misses our bar of 25%. In amorphous InGaZnO₄, HSE06's diffusivity (a geometric mean of eight cells) was off from four measured ones by a factor of 12 (from the logarithms' root mean square), within the bar of 30, being about 12 times too low at 100 °C and 19 times too high at 400. Its activation energy was 54% (0.44 eV) over the slope through those four, which misses the bar of 25%, and the other methods' were 46 to 68% over. The search was widened after the first comparison, in which HSE06 had a factor of 14 and 61%. The four are from one study, by way of a later paper's figure, of films rich in H whose ratio we took to be 1:1:1, and don't lie on one line: deuterium's slope up to 200 °C is 0.89 eV, and H's from 300 °C is 1.29. In crystalline ZnO, where we set no bar as measured slopes disagree, HSE06's diffusivity at 300 °C was about 85 times two measured ones, which traps may lower. Models of films' anneals and transistors' drift that were built on like calculations have missed their tests against measurements."], "members": [{"member": "In:Ga:Zn = 2:1:1, cooled at 10 K/ps", "note": "8 cells have it, and the standard error is about 0.6.", "r²SCAN": -12.2, "HSE06": -12.3, "DD-PBE0": -12.4, "HISS": -13.1, "HSE06, relaxed": -12.4}, {"member": "In:Ga:Zn = 1:2:1, cooled at 10 K/ps", "note": "8 cells have it, and the standard error is about 0.7.", "r²SCAN": -12.3, "HSE06": -12.3, "DD-PBE0": -13.8, "HISS": -13.7, "HSE06, relaxed": -12.3}], "agreement": {"margin": 0.95, "all methods": {"on_each_member's_sign": {"agree": 2, "disagree": 0}, "on_each_pair's_order": {"agree": 0, "disagree": 0, "too_close_to_tell": 1}}, "HSE06 against r²SCAN": {"on_each_member's_sign": {"agree": 2, "disagree": 0}, "on_each_pair's_order": {"agree": 0, "disagree": 0, "too_close_to_tell": 1}, "mean_difference": -0.05, "mean_absolute_difference_as_percent_of_the_mean_size": 0.4, "mean_absolute_difference_in_changes_between_members_as_percent_of_their_mean_size": null}, "DD-PBE0 against r²SCAN": {"on_each_member's_sign": {"agree": 2, "disagree": 0}, "on_each_pair's_order": {"agree": 0, "disagree": 0, "too_close_to_tell": 1}, "mean_difference": -0.85, "mean_absolute_difference_as_percent_of_the_mean_size": 6.9, "mean_absolute_difference_in_changes_between_members_as_percent_of_their_mean_size": null}, "HISS against r²SCAN": {"on_each_member's_sign": {"agree": 2, "disagree": 0}, "on_each_pair's_order": {"agree": 0, "disagree": 0, "too_close_to_tell": 1}, "mean_difference": -1.15, "mean_absolute_difference_as_percent_of_the_mean_size": 9.4, "mean_absolute_difference_in_changes_between_members_as_percent_of_their_mean_size": null}, "HSE06, relaxed against r²SCAN": {"on_each_member's_sign": {"agree": 2, "disagree": 0}, "on_each_pair's_order": {"agree": 0, "disagree": 0, "too_close_to_tell": 1}, "mean_difference": -0.1, "mean_absolute_difference_as_percent_of_the_mean_size": 0.8, "mean_absolute_difference_in_changes_between_members_as_percent_of_their_mean_size": null}}}]}